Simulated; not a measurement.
{"formula": "Tl6CdI2Br6", "space_group": "Fm-3m", "property": "band gap", "method": {"name": "HSE06, without phonons or spin–orbit coupling, but for the values that name the coupling", "program": "dft", "known_error": "In our tests on ten halides of Tl or Pb, HSE06 without spin–orbit coupling missed the measured gap by 0.3 eV on average, either way."}, "notes": ["The change that spin–orbit coupling makes to the gap is from HSE06 made self-consistent with it.", "In our tests on five halides of Tl or Pb, HSE06's gap with the coupling was 0.4 to 1.0 eV narrower than the measured one."], "values": {"band_gap_eV": 3.07, "gap_type": "direct", "valence_top_at": "Γ", "conduction_bottom_at": "Γ", "least_direct_gap_eV": 3.07, "band_gap_with_spin_orbit_eV": 2.5, "least_direct_gap_with_spin_orbit_eV": 2.5}, "structure": {"cell": {"a": 13.351}, "sites": [["Tl", "24d", 0, 0.25, 0.25], ["Cd", "4a", 0, 0, 0], ["I", "8c", 0.25, 0.25, 0.25], ["Br", "24e", 0.2115, 0, 0]], "relaxed_in": "r²SCAN+rVV10", "starting_structure": "a calculated one, made by putting other elements into a structure from the Materials Project or the Crystallography Open Database and relaxing it with the learned potential PET-OMat"}, "ground_state": {"method": "r²SCAN+rVV10", "program": "dft", "energy_above_hull_meV_per_atom": 73, "band_gap_eV": 2.66, "band_gap_with_spin_orbit_eV": 2.11, "magnetic_order": "none"}, "run_times": {"this_property": ["HSE06 single point with band energies (15 atoms, 16 k-points, bands at 1 k-point): 15 s on 16 vCPUs (Intel Xeon).", "HSE06 single point (15 atoms, 2×2×2 k-mesh): 14 s on 16 vCPUs (Intel Xeon).", "HSE06+SOC single point (15 atoms, 2×2×2 k-mesh): 44 s on 16 vCPUs (Intel Xeon).", "Together these used 19 vCPU-minutes."]}}